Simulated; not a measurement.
{"formula": "Sc3TaO7", "space_group": "Cmcm", "property": "relaxed structure and formation energy", "method": {"name": "r²SCAN", "program": "dft", "known_error": "On oxides and halides in our tests, it missed measured formation enthalpies by 0.07 eV per atom and volumes by 1% on average. Its competing phases and elements may have used any of our builds. Put on one zero, their energies agreed within 0.13 meV per atom in nine of ten, but about one magnetic run in fifty ended in another state."}, "notes": ["The values with spin–orbit coupling rest on a further run, with no atom moved. All the others leave it out.", "The hull is built from a list of measured and predicted phases of these elements, in the same method. Most of those were relaxed by a learned potential and then loosely by DFT, which in a few left the potential's cell as it was.", "In our tests the cohesive energies of 22 transition metals missed by 0.4 eV per atom on average, and a compound carries its elements' errors in proportion.", "A label such as Sc1 counts that element's sites, in the structure's order.", "The formation energy is relative to hcp Sc (ferromagnetic in r²SCAN, unlike the real metal; the moments lower that metal by about 40 meV per Sc atom), bcc Ta and O₂ molecules.", "In a wide-gap oxide of Ti, V, Nb, Ta, Mo or W, the gap in r²SCAN is typically 0 to 15% below the measured edge of absorption, by our tests."], "caution": "Some of these results are doubtful; see the notes after them.", "values": {"formation_energy_eV_per_atom": -3.545, "energy_above_hull_meV_per_atom": 108, "cohesive_energy_eV_per_atom": 7.17, "band_gap_eV": 3.65, "gap_is_direct": true, "least_direct_gap_eV": 3.65, "density_g_per_cm3": 5.64, "volume_Å3_per_atom": 11.45, "magnetic_order": "none", "formation_energy_with_spin_orbit_eV_per_atom": -3.544, "band_gap_with_spin_orbit_eV": 3.62, "least_direct_gap_with_spin_orbit_eV": 3.62, "dimensions_of_bonding": 3, "is_polar": false, "nearest_neighbours_Å": {"Ta–O": 1.95, "Sc–O": 2.04}, "neighbours": {"Sc1": "8 O (2 at 2.19, 2 at 2.28 and 4 at 2.46 Å) [distorted ScO₈ cube]", "Sc2": "7 O at 2.04 to 2.34 Å", "Ta": "6 O (4 at 1.95 and 2 at 1.96 Å) [TaO₆ octahedron, angles 82 to 98°]", "O1": "4 Sc (2 at 2.04 and 2 at 2.28 Å, the nearest two 106° apart)", "O2": "2 Ta at 1.96 Å (131° apart) and 2 Sc at 2.24 Å", "O3": "4 Sc at 2.19 Å", "O4": "1 Ta at 1.95 Å and 3 Sc (1 at 2.08, 1 at 2.34 and 1 at 2.46 Å)"}, "shortest_distances_of_other_pairs_Å": {"Sc–Sc": 3.26, "Sc–Ta": 3.37, "Ta–Ta": 3.57}, "lowest_mixture_of_other_formulas": [{"formula": "ScTaO4", "space_group": "P2/c", "share_of_atoms": 0.545, "formation_energy_eV_per_atom": -3.481, "structure_is_from": "the Materials Project"}, {"formula": "Sc2O3", "space_group": "Ia-3", "share_of_atoms": 0.455, "formation_energy_eV_per_atom": -3.857, "structure_is_from": "the Materials Project"}], "energy_above_that_mixture_meV_per_atom": 108}, "structure": {"cell": {"a": 7.063, "b": 9.992, "c": 7.141}, "sites": [["Sc", "4a", 0, 0, 0], ["Sc", "8g", 0.2309, 0.2644, 0.25], ["Ta", "4b", 0, 0.5, 0], ["O", "4c", 0, 0.1425, 0.25], ["O", "4c", 0, 0.4186, 0.25], ["O", "4c", 0, 0.8724, 0.25], ["O", "16h", 0.2055, 0.3725, 0.5392]], "relaxed_in": "r²SCAN", "before_relaxation": {"source": "a guess, made by putting other elements into another crystal's structure, and relaxing or resizing it with learned potentials", "space_group": "Cmcm", "cell": {"a": 7.077, "b": 9.99, "c": 7.125}, "sites": [["Sc", "4a", 0, 0, 0], ["Sc", "8g", 0.2312, 0.2633, 0.25], ["Ta", "4b", 0, 0.5, 0], ["O", "4c", 0, 0.1407, 0.25], ["O", "4c", 0, 0.4175, 0.25], ["O", "4c", 0, 0.8712, 0.25], ["O", "16h", 0.2049, 0.3727, 0.5392]]}}, "notes_on_the_results": {"notes": ["A learned potential took the relaxation's first steps, and DFT finished it. Its relaxation looked for no distortion of lower symmetry, except any that an order of spins or orbitals brings. A separate calculation of its harmonic phonons, in the same method, gave an imaginary mode. That may mean that the crystal would distort at 0 K. These values are for the structure as given.", "Through its 8 O, Sc1 shares edges with 10 Sc and 2 Ta. Through its 7 O, Sc2 shares edges with 7 Sc and 2 Ta, and corners with 1 Sc and 2 Ta. Through its 6 O, Ta shares edges with 6 Sc, and corners with 4 Sc and 2 Ta (Ta–O–Ta 131°).", "Another structure of this formula, one built by analogy with a form of Y₃TaO₇, in space group C222_1, lies 13 meV per atom below the crystal. That structure has a formation energy of −3.557 eV per atom and 11.6 Å³ per atom, and is listed with 22 atoms in its primitive cell. On its own mesh of k-points, that structure's gap is 4.0 eV in r²SCAN.", "The relaxed crystal is itself among the listed phases, one built by analogy with a form of Y₃TaO₇.", "No moments survive from a start with parallel spins.", "The band gap is direct, at the zone-boundary point k = (0, 1, 0). Here k is in the reciprocal axes of the conventional cell."]}, "run_times": {"relaxation_and_ground_state": ["The learned potential PET-MAD, first guess at the structure, which DFT may not use (22 atoms): 16 s on 4 vCPUs (Intel Xeon).", "r²SCAN single point, 3 runs (22 atoms): from 10 s (36 k-points) to 22 s (144 k-points) on 4 vCPUs (AMD EPYC), summing to 51 s.", "r²SCAN relaxation (22 atoms, 48 k-points, 5 steps): 10 s on 16 vCPUs (AMD EPYC).", "r²SCAN single point with band energies (22 atoms, 48 k-points, bands at 53 k-points): 8 s on 16 vCPUs (AMD EPYC).", "r²SCAN single point with band energies (22 atoms, 48 k-points, bands at 4 k-points): 10 s on 4 vCPUs (AMD EPYC).", "r²SCAN+SOC single point with band energies (22 atoms, 36 k-points, bands at 10 k-points): 16 s on 16 vCPUs (AMD EPYC).", "Together these used 14 vCPU-minutes."]}}